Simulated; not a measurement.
{"film": "amorphous HfSiO₄", "guest": "Bi", "charge": "+3", "method": "Plane-wave PAW DFT in our DFT code, at Γ, in fixed periodic cells with one added atom of the guest. Many starts were proposed by a learned potential, and r²SCAN found every structure here, with a cutoff of 330 eV, coarse grids and a held total spin. Energies are single points at those structures, with a free spin and the program's search for lower electronic states, in r²SCAN, r²SCAN+rVV10 and PBEsol at 570 eV, and in HSE06 and DD-PBE0 at 510 eV. (The cutoffs are smooth, and the program's warnings quote their upper ends, 10% higher.) Another method may prefer another site, spin or path than r²SCAN's. DD-PBE0 is PBE0 with 1/ε∞ of exact exchange, here 0.33. A full shell with a wide gap was tested for a magnetic state only in r²SCAN. There is no spin–orbit coupling, and no thermal or zero-point term. A cell's highest filled and lowest empty Kohn–Sham levels are given where they lie at the guest, shifted for its images, which can put them outside the gap.", "cells": "The film is modelled by 6 periodic cells, with no surface, which were chosen from 8 for a low energy, a wide gap and few dangling bonds. First the learned potential PET-MAD-S 1.6 quenched them from the melt at a median rate of about 70 K/ps, with springs to keep hot anions from pairing. r²SCAN, in an earlier build of our DFT code, then aged each by keeping whichever of over 100 local disturbances lowered it, and r²SCAN+rVV10 relaxed it to zero stress. This record uses 3 of them.", "check_against_measurements": "This film and charge haven't been checked. In the method's main check, which it missed, singly charged ions' barriers in SiO₂ and As₂Se₃ were about a quarter too low. Six looser comparisons were from 56% too low to 31% too high, and four disputed or doubtful measurements were missed by factors of 2 to 9.", "known_errors": "Cells' barriers scatter by a median 21% of their mean. A missed chain leaves a barrier too high, and a missed site too low. Searched twice as hard from another seed, 11 barriers under 2.8 eV moved by a mean of 7% (37% at worst). Higher ones are usually too high: 11 moved by a mean of 12% (39% at worst), mostly downwards. The RPA, at r²SCAN's structures, differed from 113 full shells' barriers by a mean of 4%, and VASP's r²SCAN from 14 barriers by 1%. In cells four times as large, 9 barriers at charge +1 moved by a mean of 1.4%, and 3 other saddles weren't found again. Real films have rarer and deeper traps, and other defects, than a few small cells do.", "film_alone": {"atoms_in_a_cell": {"Hf": 18, "O": 72, "Si": 18}, "density_g_per_cm3": 5.52, "r²SCAN_permittivity_at_Γ_as_a_median_of_three_cells": {"static": 8.7, "optical": 3.03}, "gap_at_Γ_eV": {"r²SCAN": 4.81, "r²SCAN+rVV10": 4.77, "PBEsol": 4.25, "HSE06": 5.96, "DD-PBE0": 7.52}}, "definitions": "A cell's barrier is the highest top on the lowest chain of hops found that takes the guest from its lowest site to a site at least 10 Å away, and counts from the lowest site. The search, in r²SCAN, pulled the guest from the low sites in many directions, ran elastic bands between some of them, converged the saddles that mattered, and relaxed to both sides of each. The other methods were run only at the first site and r²SCAN's one or two highest tops, so they can miss their own highest. It's that atom's own barrier, with no field and no other defect. The charge is the whole cell's, and the barrier has no correction for its images. The film's strain energy is that of its atoms as they stand, with the guest taken away, over the untouched film. Its lasting change compares the last site with the first, each emptied and relaxed. Two of the film's atoms count as bonded up to 0.33 Å over their covalent radii's sum, unless both are Si, Ge, B or P and they share two or more N, O or C neighbours. A bond is listed as broken or made only if their distance also changes by over 0.5 Å, and a metal's contacts with metals, Si or Ge aren't listed.", "this_charge's_mean_energy_over_the_stablest_at_mid-gap_eV": {"r²SCAN": 0.0, "HSE06": 0.0}, "mean_barrier_eV": {"r²SCAN": 3.09, "r²SCAN+rVV10": 3.07, "PBEsol": 2.88, "HSE06": 3.16, "DD-PBE0": 3.22}, "methods_spread_percent_of_r²SCAN's": 11, "methods_agree_on_the_cells'_order": true, "rates": {"about": "log₁₀ of the rate a second of such a move, from each method's mean barrier, with an assumed prefactor of 10¹³ a second, no field, and the film and the charge unchanged. An error of 0.2 eV is 1.5 powers of ten at 400 °C.", "100 °C": {"r²SCAN": -28.7, "r²SCAN+rVV10": -28.5, "PBEsol": -25.9, "HSE06": -29.7, "DD-PBE0": -30.5, "r²SCAN's_slowest_and_fastest_cells": [-31.0, -25.4]}, "400 °C": {"r²SCAN": -10.1, "r²SCAN+rVV10": -10.0, "PBEsol": -8.6, "HSE06": -10.7, "DD-PBE0": -11.1, "r²SCAN's_slowest_and_fastest_cells": [-11.4, -8.3]}}, "by_cell": {"cell 1": {"search": "5 paths that a learned potential proposed, 216 pulls and 13 bands met 96 sites and 24 converged saddles, in 8,931 force calls, of which the last 5,309 gained little or nothing.", "barrier_eV": {"r²SCAN": 3.16, "r²SCAN+rVV10": 3.18, "PBEsol": 2.88, "HSE06": 3.09, "DD-PBE0": 3.1, "r²SCAN in VASP 6.6.1": 3.15}, "r²SCAN": {"lowest_site": {"film's_bonds_changed": {"broken": {"Hf–O": 1}, "made": {"Hf–O": 2}}, "neighbours_Å": "O 2.13, O 2.34, O 2.44, O 2.46, O 2.51", "guest's_Bader_charge_e": 2.09, "cell's_moment_μB": 0, "lowest_empty_level": {"over_the_film's_valence_edge_eV": 3.41, "share_on_the_guest": 0.43}, "film's_strain_energy_eV": 3.62, "atoms_within_3.6_Å_of_the_guest_xyz": "O 1.90 -0.87 -0.43; O 0.33 0.89 2.14; O 0.79 2.18 -0.76; O -0.26 -0.27 -2.43; O 0.22 -2.15 1.27; O -2.66 -0.99 0.32; O -2.44 0.75 -1.57; Si -1.46 0.79 -2.85; Si -0.70 2.24 2.44; Si 1.61 0.33 3.08; O -2.19 1.94 1.92; Si 3.29 -0.12 -1.19; Hf 2.27 -2.51 0.93; O 2.52 -0.86 2.36"}, "highest_top": {"distance_from_the_lowest_site_Å": 7.5, "film's_bonds_changed_since_then": {"broken": {"Hf–O": 2, "Si–O": 1}, "made": {"Hf–O": 2, "Si–O": 1}}, "neighbours_Å": "O 2.10, O 2.12, O 2.26, O 2.67", "guest's_Bader_charge_e": 2.0, "cell's_moment_μB": 0, "lowest_empty_level": {"over_the_film's_valence_edge_eV": 2.67, "share_on_the_guest": 0.49}, "film's_strain_energy_eV": 6.0, "atoms_within_3.6_Å_of_the_guest_xyz": "O -0.54 1.96 0.53; O -0.58 0.53 -1.97; O 1.82 -0.18 -1.32; O -0.95 -2.26 1.04; O 1.53 -1.51 1.83; O 2.12 2.19 -0.44; Si 0.60 -2.75 1.32; Si -1.03 2.29 2.08; O -2.58 -1.61 -1.22; Hf 0.93 -1.01 -3.00; Si 2.95 1.03 -1.17; Hf -1.62 2.34 -1.80; O -0.18 -2.59 -2.23; O 1.10 -3.42 -0.03"}, "hops": [{"top_eV": 1.79, "neighbours_at_the_top_Å": "O 2.13, O 2.43, O 2.46, O 2.50, O 2.54, O 2.59", "next_site_eV": 0.71, "neighbours_there_Å": "O 2.18, O 2.25, O 2.26, O 2.57, O 2.70, O 2.73", "guest_moves_Å": 5.4, "film's_largest_move_Å": 1.1, "lesser_sites_passed": 3}, {"top_eV": 1.27, "neighbours_at_the_top_Å": "O 2.10, O 2.18, O 2.54, O 2.68", "next_site_eV": 0.59, "neighbours_there_Å": "O 2.15, O 2.21, O 2.55, O 2.57, O 2.63, O 2.69", "guest_moves_Å": 2.1, "film's_largest_move_Å": 0.9, "lesser_sites_passed": 2}, {"top_eV": 2.48, "neighbours_at_the_top_Å": "O 2.22, O 2.29, O 2.29, O 2.48, O 2.55", "next_site_eV": 1.85, "neighbours_there_Å": "O 2.25, O 2.31, O 2.34, O 2.36, O 2.47, O 2.47", "guest_moves_Å": 2.7, "film's_largest_move_Å": 0.9, "lesser_sites_passed": 1}, {"top_eV": 2.73, "top_is": "the highest point of a pull or a band, as no saddle converged", "neighbours_at_the_top_Å": "O 2.08, O 2.28, O 2.34, O 2.61, O 2.68", "next_site_eV": 0.91, "neighbours_there_Å": "O 2.18, O 2.25, O 2.32, O 2.67", "guest_moves_Å": 2.0, "film's_largest_move_Å": 0.6}, {"top_eV": 1.72, "neighbours_at_the_top_Å": "O 2.13, O 2.17, O 2.51", "next_site_eV": 1.05, "neighbours_there_Å": "O 2.24, O 2.25, O 2.28, O 2.36", "guest_moves_Å": 2.7, "film's_largest_move_Å": 0.9, "lesser_sites_passed": 2}, {"top_eV": 3.16, "neighbours_at_the_top_Å": "O 2.10, O 2.12, O 2.26, O 2.67", "next_site_eV": 2.12, "neighbours_there_Å": "O 2.08, O 2.23, O 2.42, O 2.54, O 2.69", "guest_moves_Å": 5.5, "film's_largest_move_Å": 1.1, "lesser_sites_passed": 4}], "film's_bonds_changed_at_the_end": {"broken": {"Hf–O": 3, "Si–O": 1}, "made": {"Hf–O": 1, "Si–O": 1}}, "lasting_change_in_the_film_eV": -0.06}}, "cell 2": {"search": "12 paths that a learned potential proposed, 717 pulls and 17 bands met 165 sites and 60 converged saddles, in 21,032 force calls, of which the last 4,768 gained little or nothing. It had gone on from a lower site that was found after it first ended.", "barrier_eV": {"r²SCAN": 3.26, "r²SCAN+rVV10": 3.19, "PBEsol": 2.98, "HSE06": 3.48, "DD-PBE0": 3.57}, "r²SCAN": {"lowest_site": {"film's_bonds_changed": {"broken": {"Hf–O": 6}, "made": {"Hf–O": 3}}, "neighbours_Å": "O 2.13, O 2.24, O 2.31, O 2.50, O 2.63", "guest's_Bader_charge_e": 2.07, "cell's_moment_μB": 0, "lowest_empty_level": {"over_the_film's_valence_edge_eV": 3.42, "share_on_the_guest": 0.45}, "film's_strain_energy_eV": 4.27, "atoms_within_3.6_Å_of_the_guest_xyz": "O -1.47 -1.26 -0.90; O -0.22 -1.80 1.33; O 1.16 -1.73 -1.01; O -1.77 1.36 -1.11; O -1.48 1.25 1.78; O 2.39 1.51 0.64; O 1.62 -0.17 2.42; O 1.11 2.62 -1.22; Hf -0.38 -3.10 -0.23; Si 2.12 1.31 2.22; Hf -3.01 -0.24 -1.64; Si 1.11 -2.24 -2.55"}, "highest_top": {"distance_from_the_lowest_site_Å": 9.8, "film's_bonds_changed_since_then": {"broken": {"Hf–O": 3, "Si–O": 1}, "made": {"Hf–O": 7, "Si–O": 1}}, "neighbours_Å": "O 2.12, O 2.20, O 2.56, O 2.58", "guest's_Bader_charge_e": 1.99, "cell's_moment_μB": 0, "lowest_empty_level": {"over_the_film's_valence_edge_eV": 2.37, "share_on_the_guest": 0.52}, "film's_strain_energy_eV": 4.89, "atoms_within_3.6_Å_of_the_guest_xyz": "O 0.76 0.92 1.75; O -0.69 2.06 -0.33; O 2.14 -1.36 0.42; O -0.62 -2.31 -0.97; O 0.15 -1.92 1.95; O -2.59 -0.63 -0.73; O -1.78 0.69 2.11; O -0.71 0.96 -2.76; O 1.81 2.10 -1.40; Hf 0.69 -3.02 0.32; Hf -0.68 2.42 1.85; Si -1.17 2.27 -1.93; Si -2.10 -1.93 -1.55; Hf 1.69 -0.67 2.89"}, "hops": [{"top_eV": 0.8, "neighbours_at_the_top_Å": "O 2.15, O 2.21, O 2.31, O 2.56, O 2.69", "next_site_eV": 0.35, "neighbours_there_Å": "O 2.16, O 2.20, O 2.31, O 2.59, O 2.66", "guest_moves_Å": 0.1, "film's_largest_move_Å": 1.4}, {"top_eV": 1.87, "neighbours_at_the_top_Å": "O 2.10, O 2.16, O 2.35, O 2.54", "next_site_eV": 1.0, "neighbours_there_Å": "O 2.15, O 2.17, O 2.27", "guest_moves_Å": 3.7, "film's_largest_move_Å": 0.7, "lesser_sites_passed": 2}, {"top_eV": 1.63, "neighbours_at_the_top_Å": "O 2.16, O 2.19, O 2.41, O 2.49", "next_site_eV": 0.77, "neighbours_there_Å": "O 2.19, O 2.27, O 2.33, O 2.46, O 2.56, O 2.57", "guest_moves_Å": 2.0, "film's_largest_move_Å": 0.8}, {"top_eV": 2.74, "neighbours_at_the_top_Å": "O 2.18, O 2.30, O 2.38, O 2.62", "next_site_eV": 1.98, "neighbours_there_Å": "O 2.22, O 2.23, O 2.29, O 2.49, O 2.61", "guest_moves_Å": 4.4, "film's_largest_move_Å": 1.2, "lesser_sites_passed": 3}, {"top_eV": 3.2, "neighbours_at_the_top_Å": "O 2.24, O 2.26, O 2.32, O 2.52, O 2.58, O 2.64, O 2.69", "next_site_eV": 2.25, "neighbours_there_Å": "O 2.22, O 2.25, O 2.35, O 2.52, O 2.58, O 2.65", "guest_moves_Å": 0.3, "film's_largest_move_Å": 1.2}, {"top_eV": 3.26, "neighbours_at_the_top_Å": "O 2.12, O 2.20, O 2.56, O 2.58", "next_site_eV": 2.43, "neighbours_there_Å": "O 2.21, O 2.28, O 2.32, O 2.49, O 2.64, O 2.64, O 2.69", "guest_moves_Å": 4.1, "film's_largest_move_Å": 0.6, "lesser_sites_passed": 1}], "film's_bonds_changed_at_the_end": {"broken": {"Hf–O": 3, "Si–O": 1}, "made": {"Hf–O": 6, "Si–O": 1}}, "lasting_change_in_the_film_eV": 0.11}}, "cell 3": {"search": "8 paths that a learned potential proposed, 310 pulls and 8 bands met 45 sites and 20 converged saddles, in 8,536 force calls, of which the last 4,812 gained little or nothing.", "barrier_eV": {"r²SCAN": 2.84, "r²SCAN+rVV10": 2.83, "PBEsol": 2.77, "HSE06": 2.91, "DD-PBE0": 2.99}, "r²SCAN": {"lowest_site": {"film's_bonds_changed": "none", "neighbours_Å": "O 2.20, O 2.23, O 2.26, O 2.42, O 2.69", "guest's_Bader_charge_e": 2.04, "cell's_moment_μB": 0, "lowest_empty_level": {"over_the_film's_valence_edge_eV": 3.14, "share_on_the_guest": 0.45}, "film's_strain_energy_eV": 3.96, "atoms_within_3.6_Å_of_the_guest_xyz": "O 0.77 -1.23 -1.66; O -0.34 1.27 -1.80; O -1.71 -1.33 -0.67; O 1.19 2.08 0.30; O 0.36 -2.02 1.74; O -2.76 0.73 0.50; O 2.93 0.28 1.00; Si -3.16 -0.66 -0.25; O -0.99 0.39 3.18; Hf 0.12 3.25 -0.98; Hf -0.76 -2.54 -2.15; Si 2.77 1.88 0.68; O 2.61 -2.23 0.45; Hf 0.28 0.34 -3.49; O 2.22 0.60 -2.76"}, "highest_top": {"distance_from_the_lowest_site_Å": 6.7, "film's_bonds_changed_since_then": {"broken": {"Hf–O": 1}}, "neighbours_Å": "O 2.15, O 2.27, O 2.41, O 2.56", "guest's_Bader_charge_e": 2.04, "cell's_moment_μB": 0, "lowest_empty_level": {"over_the_film's_valence_edge_eV": 2.11, "share_on_the_guest": 0.52}, "film's_strain_energy_eV": 4.73, "atoms_within_3.6_Å_of_the_guest_xyz": "O 1.17 -0.06 1.80; O 1.90 1.14 -0.48; O -1.40 1.07 -1.65; O -1.96 1.50 0.69; O -0.19 -2.73 -0.94; O -0.59 -2.42 1.52; Si -2.81 0.98 -0.67; O 2.49 -1.73 0.41; O -3.04 -0.58 -0.52; Hf 3.10 0.16 0.87; Hf 1.31 -2.34 1.95; Si -1.04 -3.42 0.29"}, "hops": [{"top_eV": 2.23, "neighbours_at_the_top_Å": "O 2.18, O 2.27, O 2.28, O 2.30", "next_site_eV": 0.7, "neighbours_there_Å": "O 2.12, O 2.25, O 2.25, O 2.70, O 2.71", "guest_moves_Å": 3.4, "film's_largest_move_Å": 1.1}, {"top_eV": 1.02, "neighbours_at_the_top_Å": "O 2.23, O 2.27, O 2.40, O 2.45, O 2.67", "next_site_eV": 0.42, "neighbours_there_Å": "O 2.32, O 2.33, O 2.45, O 2.49, O 2.55, O 2.58, O 2.59", "guest_moves_Å": 2.7, "film's_largest_move_Å": 1.1, "lesser_sites_passed": 2}, {"top_eV": 2.84, "neighbours_at_the_top_Å": "O 2.15, O 2.27, O 2.41, O 2.56", "next_site_eV": 1.52, "neighbours_there_Å": "O 2.14, O 2.17, O 2.52, O 2.61", "guest_moves_Å": 4.4, "film's_largest_move_Å": 0.6, "lesser_sites_passed": 2}, {"top_eV": 2.5, "neighbours_at_the_top_Å": "O 2.11, O 2.12, O 2.53, O 2.74", "next_site_eV": 2.21, "neighbours_there_Å": "O 2.21, O 2.25, O 2.35, O 2.42, O 2.55, O 2.56", "guest_moves_Å": 3.1, "film's_largest_move_Å": 0.9, "lesser_sites_passed": 1}], "film's_bonds_changed_at_the_end": {"broken": {"Hf–O": 1}, "made": {"Hf–O": 1}}, "lasting_change_in_the_film_eV": 0.0}}}, "doubts": ["Some of these results are doubtful; see the notes after them."], "notes_on_the_results": {"doubts": ["In cell 2 a clearly lower chain goes 9.5 Å, so the barrier depends much on the distance that is asked.", "In the single step over the highest top in cell 3, one of the film's atoms moves 0.8 Å, and the guest only 0.3 Å. That may be what frees the guest, or a lower chain may avoid it."]}, "run_times": ["further relaxations at one charge, in r²SCAN at the searches' cutoff, in our DFT code, 3 runs (109 atoms): 76 to 85 s each on one H100.", "a stretch of the search for hops, in r²SCAN at the searches' cutoff, in our DFT code, 8 runs (109 atoms): 364 to 1,237 s each on one H100.", "searches for saddles and their ends with a learned potential, and not DFT, 8 runs (109 atoms): 195 to 448 s each on one shared H100.", "saddles from proposed paths, in r²SCAN at the searches' cutoff, in our DFT code, 4 runs (109 atoms): 50 to 119 s each on one H100.", "bands that could complete a lower chain, in r²SCAN at the searches' cutoff, in our DFT code, 3 runs (109 atoms): 16 to 52 s each on one H100.", "single points in r²SCAN, with the search for lower states, in our DFT code, 12 runs (108 to 109 atoms): 98 to 1,057 s each on 8 vCPUs (AMD EPYC 9755).", "single points in r²SCAN, then r²SCAN+rVV10, then PBEsol, with the search for lower states, in our DFT code, 7 runs (109 atoms): 170 to 264 s each on 8 vCPUs (AMD EPYC 9755).", "single points in HSE06, then DD-PBE0, with the search for lower states, in our DFT code, 7 runs (109 atoms): 17 to 29 s each on one H100.", "relaxations of the film with the guest taken out, in r²SCAN at the searches' cutoff, in our DFT code, 4 runs (108 atoms): 300 to 751 s each on 4 vCPUs (AMD EPYC 9755)."]}